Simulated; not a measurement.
{"formula": "Mg2TiPd3", "space_group": "P4/mmm", "property": "plasma frequency and Fermi velocity", "method": {"name": "r²SCAN", "program": "The DFT code and BoltzTraP2 26.3.1", "known_error": "In our tests on 28 metals, its plasma frequencies missed the measured ones by 13% in the median and were mostly too high, most of all in the magnets Fe and FeSn, at 1.7 and 2.6 times the measured."}, "notes": ["BoltzTraP2 interpolated the bands from 510 irreducible k-points. The sums over the Fermi surface are at 300 K, without spin–orbit coupling. The plasma frequency is Drude's, unscreened. All electrons are taken to have one mean free path λ, which isn't calculated. Correlations that make electrons heavier are left out."], "values": {"plasma_frequency_eV": 4.85, "rms_fermi_velocity_1e5_m_per_s": 4.47, "resistivity_times_mean_free_path_1e-16_ohm_m2": 10.3, "lowest_plasma_frequency_eV": 4.8, "highest_plasma_frequency_eV": 4.96, "resistivity_times_mean_free_path_along_best_axis_1e-16_ohm_m2": 9.75, "resistivity_times_mean_free_path_along_worst_axis_1e-16_ohm_m2": 10.7}, "structure": {"cell": {"a": 3.116, "c": 9.832}, "sites": [["Mg", "2g", 0, 0, 0.3342], ["Ti", "1a", 0, 0, 0], ["Pd", "1d", 0.5, 0.5, 0.5], ["Pd", "2h", 0.5, 0.5, 0.1549]], "relaxed_in": "r²SCAN", "starting_structure": "a calculated one from the Alexandria database"}, "ground_state": {"method": "r²SCAN", "program": "dft", "energy_above_hull_meV_per_atom": 9, "magnetic_order": "none"}, "notes_on_the_results": {"notes": ["The plasma frequency is 4.80 eV in the ab plane and 4.96 along c, with a root mean square of 4.85. On their own k-mesh, these sums have 0.72 states per eV and atom at the Fermi level.", "The resistivity times λ is 10.7 × 10⁻¹⁶ Ω m² in the ab plane and 9.75 along c, with a harmonic mean of 10.3."]}, "run_times": {"this_property": ["r²SCAN single point with band energies, 4 runs (6 atoms, 486 k-points): from 12 s (bands at 84 k-points) to 23 s (bands at 320 k-points) on 4 vCPUs (AMD EPYC), summing to 73 s.", "r²SCAN single point with band energies (6 atoms, 486 k-points, bands at 510 k-points): 7 s on 16 vCPUs (AMD EPYC).", "BoltzTraP2, band interpolation and Boltzmann transport, 3 runs (6 atoms, 6 bands): from 8 s (84 irreducible k-points) to 17 s (216 irreducible k-points) on 4 vCPUs (Intel Xeon), summing to 36 s.", "Together these used 9.1 vCPU-minutes."]}}